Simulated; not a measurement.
{"formula": "Sr3Rh2Sn7", "space_group": "Cmmm", "property": "Bader charges", "method": {"name": "r²SCAN, with Bader's analysis of the density", "program": "our DFT code", "known_error": "In our tests on over 100 crystals, our DFT code's and VASP's mean charges of an element differed by 0.01 e in the median, and by about 0.3 e at most, in perchlorates, where our DFT code's match a calculation with all the electrons."}, "notes": ["Sites are numbered by element in the order of the structure's list, and are given only where an element's atoms differ by 0.05 e or more.", "A Bader charge is not an oxidation state: in a salt it's usually smaller, and in an alloy it also counts how the atoms share the space.", "Our own script averages the atoms' charges, and gives any maximum of the density on a bond between two like atoms of a non-metal or metalloid to those atoms.", "Electrons between the atoms, as in an electride, count as an atom's unless the density has a maximum there.", "The values leave out spin–orbit coupling."], "values": {"mean_charges_e": {"Sr": 1.36, "Rh": -1.07, "Sn": -0.28}, "charges_of_unlike_sites_e": {"Sr1": 1.28, "Sr2": 1.4, "Sn1": -0.43, "Sn2": -0.62, "Sn3": -0.05, "Sn4": -0.08}, "mean_basin_volumes_Å3": {"Sr": 19.8, "Rh": 24.6, "Sn": 30.0}}, "structure": {"cell": {"a": 4.705, "b": 28.303, "c": 4.79}, "sites": [["Sr", "2a", 0, 0, 0], ["Sr", "4j", 0, 0.3179, 0.5], ["Rh", "4i", 0, 0.1274, 0], ["Sn", "2c", 0.5, 0, 0.5], ["Sn", "4i", 0, 0.2192, 0], ["Sn", "4i", 0, 0.4138, 0], ["Sn", "4j", 0, 0.0872, 0.5]], "relaxed_in": "r²SCAN", "starting_structure": "a calculated one from the Alexandria database"}, "ground_state": {"method": "r²SCAN", "program": "our DFT code", "energy_above_hull_meV_per_atom": 39, "magnetic_order": "none"}, "run_times": {"this_property": ["Our DFT code, r²SCAN single point with Bader charges (12 atoms, 432 k-points): 13 s on 16 vCPUs (AMD EPYC)."]}}